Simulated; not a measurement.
{"formula": "BaAg2SiSe4", "space_group": "I222", "property": "orbital make-up of the electronic states", "method": {"name": "r²SCAN+rVV10, with Löwdin's projections of the states", "program": "our DFT code", "known_error": "In our tests on 61 crystals, our DFT code and VASP agreed within 0.05 eV on a centre and 1 point on a share nine times in ten, but another choice of orbitals often changes a share by 10 to 60% of itself, and typically moves a centre by 0.1 eV, or by 0.3 for an early metal's d and 0.7 for a metal's p."}, "notes": ["Our DFT code projects the states on free atoms' orbitals, made orthogonal by Löwdin's method, and our own script averages over energy, so counts and shares are approximate.", "A shell's centre is the mean energy of the middle 80% of its filled states, over all its element's atoms, and its marks are the means around their 10% and 90% points. Its count includes its share of the bonds, so a formally empty shell has one too.", "Energies are from the valence-band top, and states are counted down to −12 eV, or −17 for Ba 5p, Si 3p and Se 4p. A shell may have gaps between its marks, so its centre is a mean and needn't be a level. Weight in a distant band can pull a mark far out, and the centre too.", "The shares of the highest filled and the lowest empty state are means over any states that are degenerate with them. Those within 0.3 eV can differ, since a flatter band nearby can outweigh that state.", "The empty d shell of Ba is projected on for the shares, and not for the counts.", "The d shell of Ba is wide enough to take in part of the neighbours' states, so its weight in the filled states can be too high.", "These states are calculated without spin–orbit coupling, which would split Ba 5p and Se 4p.", "The remaining notes are on the crystal's structure and ground state.", "r²SCAN+rVV10 puts Cu's and Ag's filled d levels too high, so such a compound's gap is typically 0.6 to 1.1 eV too narrow, and can close."], "caution": "Some of these results are doubtful; see the notes after them.", "structure": {"cell": {"a": 7.004, "b": 7.204, "c": 8.172}, "sites": [["Ag", "4i", 0, 0, 0.3116], ["Ba", "2b", 0.5, 0, 0], ["Si", "2d", 0, 0.5, 0], ["Se", "8k", 0.1869, 0.3115, 0.8436]], "relaxed_in": "r²SCAN+rVV10", "starting_structure": "a calculated one, made by putting other elements into a structure from the Materials Project or the Crystallography Open Database and relaxing it with the learned potential PET-OMat"}, "values": {"filled_shells": {"Ag 4d": {"electrons_per_atom": 9.8, "centre_eV": -4.44, "lower_mark_eV": -5.5, "upper_mark_eV": -3.0}, "Ba 5p": {"electrons_per_atom": 6.0, "centre_eV": -13.81, "lower_mark_eV": -14.5, "upper_mark_eV": -13.3}, "Si 3p": {"electrons_per_atom": 2.3, "centre_eV": null, "lower_mark_eV": null, "upper_mark_eV": -3.5}, "Se 4p": {"electrons_per_atom": 4.8, "centre_eV": -3.65, "lower_mark_eV": -6.4, "upper_mark_eV": -1.7}}, "shares_within_0.3_eV_of_the_valence_band_top_percent": {"Se 4p": 71, "Ag 4d": 23, "Si 3p": 1, "the rest": 5}, "shares_within_0.3_eV_of_the_conduction_band_bottom_percent": {"Se 4p": 17, "Ba 5d": 7, "Ag 4d": 4, "the rest": 71}, "shares_of_the_highest_filled_state_percent": {"Se 4p": 74, "Ag 4d": 24, "the rest": 3}, "shares_of_the_lowest_empty_state_percent": {"Se 4p": 11, "Ag 4d": 5, "Ba 5d": 2, "the rest": 82}}, "ground_state": {"method": "r²SCAN+rVV10", "program": "our DFT code", "energy_above_hull_meV_per_atom": 0, "magnetic_order": "none"}, "notes_on_the_results": {"notes": ["Part of Si 3p lies far down, among the s bands, which pull its lower mark down to −14.2 eV, and can pull its centre too, which comes out at −7.31 eV, so neither is given as a value.", "The highest energy at which Ba 5p holds most of the states is −13.12 eV, and the next band begins 4.60 eV above that.", "The rest of the states lies in shells that aren't named, such as most elements' outer s, or in no orbital, as between the atoms. At the conduction-band bottom it is so large that the named shells are a poor description. Most metals' empty p shells aren't projected on, so their neighbours' counts and shares take in part of that weight."]}, "run_times": {"this_property": ["Our DFT code, r²SCAN+rVV10 single point with density of states, 2 runs (8 atoms, 6×6×6 k-mesh, 11×11×11 k-mesh for the density of states): 36 s each on 16 vCPUs (AMD EPYC).", "Of these, the runs added for the analysis of the shells (methods run: r²SCAN+rVV10) used 9.6 vCPU-minutes.", "Of these, the runs added for the analysis of the band edges (methods run: r²SCAN+rVV10) used 9.6 vCPU-minutes.", "A calculation may also rest on runs that weren't added for it."]}}